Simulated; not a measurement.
{"formula": "Sc4GaCSb", "space_group": "Cmcm", "property": "Mössbauer parameters", "of": {"nucleus": "121Sb"}, "method": {"name": "r²SCAN", "program": "dft", "known_error": "In our tests its isomer shifts missed 16 measured ones by 0.5 mm/s on average, and its quadrupole couplings missed 83 measured ones of various elements, three of them Sb's, by 10% in the median."}, "notes": ["The parameters are for atoms at rest. Velocities are for the γ ray of 37.13 keV. The coupling is eQVzz, for the ground level's tabulated quadrupole moment Q of −543 mb (Stone, IAEA, INDC(NDS)-0833, 2021).", "The isomer shift is against InSb, from the density at the nucleus by a straight line that is fitted to the measured shifts of 16 sites. In our tests that line put InSb itself at +0.47 mm/s, and not at zero. How well it ranks similar crystals hasn't been tested.", "Spin–orbit coupling is left out, which can move the gradients at and beside Sb. In our tests it moved some heavy elements' by next to nothing, and Bi's in Bi₂Se₃ by over half."], "structure": {"cell": {"a": 6.224, "b": 14.592, "c": 6.228}, "sites": [["Sc", "4c", 0, 0.0873, 0.25], ["Sc", "4c", 0, 0.404, 0.25], ["Sc", "8d", 0.25, 0.25, 0], ["Ga", "4c", 0, 0.8867, 0.25], ["C", "4c", 0, 0.2485, 0.25], ["Sb", "4c", 0, 0.6057, 0.25]], "relaxed_in": "r²SCAN", "starting_structure": "a calculated one from the Alexandria database"}, "values": {"sites": {"Sb": {"isomer_shift_mm_per_s": 1.74, "quadrupole_coupling_mm_per_s": 3.26, "Vzz_1e21_V_per_m2": -7.43, "asymmetry": 0.14, "Vzz_axis": "along b (towards a neighbouring Sc)"}}}, "ground_state": {"method": "r²SCAN", "program": "dft", "energy_above_hull_meV_per_atom": 24, "magnetic_order": "none"}, "notes_on_the_results": {"notes": ["By Löwdin's projections, Sb's valence shell holds 1.57 s and 4.08 p electrons, of which the p orbital along the axis of Vzz holds 1.39 electrons, and the two across it 1.34 each on average. These counts move charge from anions to cations, so they compare only between sites with like neighbours, and to about 0.03 electron. In our tests an imbalance of under 0.2 electron followed the gradient poorly. In a few test crystals an s electron was worth about −19 mm/s of shift, and a p electron +1."]}, "run_times": {"this_property": ["r²SCAN single point with electric field gradients, 2 runs (14 atoms): 10 s (320 k-points) and 19 s (600 k-points) on 16 vCPUs (AMD EPYC).", "r²SCAN single point (14 atoms, 320 k-points): 18 s on 16 vCPUs (AMD EPYC).", "Together these used 13 vCPU-minutes."]}}